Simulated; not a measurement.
{"formula": "WMnPt2", "space_group": "P4/mmm", "property": "optical response and colour of a metal", "method": {"name": "r²SCAN", "program": "dft", "known_error": "In our tests on 21 metals, its reflectance near 633 nm missed the measured one by 4 percentage points in the median, but by 19 to 28 in copper, TiN and AuAl₂, and in an earlier test by 38 in VN."}, "notes": ["The spectrum is that of independent particles, without local fields or spin–orbit coupling. The free electrons' damping isn't calculated, but taken as 0.1 eV. The transitions between bands are smeared by 0.1 eV, and their lifetimes, which would smooth peaks and dips, are left out.", "A reflectance is a flat surface's at normal incidence, and the colour is that of its mirror reflection in daylight. They and ε are means over polarisations. The film is free-standing and has that mean ε, and the sunlight is AM1.5G. The sphere is far smaller than the wavelength, and a value for a range is a mean over photon energy. The dip is the lowest clear local minimum from 390 to 750 nm, and its place is only rough.", "These are the figures of the magnetic order that is given, and can change much with that order. The plasma energy and colour can be far off if the moments are false.", "The lowest plasmon is taken as the first energy at which ε₁ rises through zero with an ε₂ under 2, or under 5 if that zero is sharp.", "The remaining notes are on the crystal's structure and ground state.", "r²SCAN can give a metal moments that are too large, or that the real one lacks, and can choose the wrong order."], "structure": {"cell": {"a": 2.759, "c": 7.872}, "sites": [["W", "1a", 0, 0, 0], ["Mn", "1b", 0, 0, 0.5], ["Pt", "2h", 0.5, 0.5, 0.2511]], "relaxed_in": "r²SCAN", "starting_structure": "a calculated one from the Alexandria database"}, "values": {"unscreened_plasma_energy_of_free_electrons_eV": 4.43, "least_unscreened_plasma_energy_over_polarisations_eV": 3.3, "polarisation_of_plasmon_and_onset": "across c", "lowest_plasmon_eV": null, "interband_onset_eV": null, "reflectance_percent": {"450 nm": 58, "550 nm": 57, "633 nm": 59, "650 nm": 60}, "permittivity_at_633_nm": {"ε1": 1.1, "ε2": 29}, "dip_in_reflectance": {"wavelength_nm": 490, "reflectance_percent": 55}, "interband_ε2": {"0.5 eV": 55, "0.75 eV": 54, "1 eV": 44, "1.25 eV": 38, "1.5 eV": 38, "2 eV": 28, "3 eV": 21, "5 eV": 9.4}, "colour_CIELAB": {"L*": 80, "a*": 2, "b*": 0, "C*": 2}, "sunlight_absorbed_by_an_opaque_piece_percent": 39, "daylight_through_a_10_nm_film_percent": 16, "width_of_hyperbolic_range_eV": 0.0, "absorption_of_a_small_sphere_in_water_um2_per_um3": {"400 to 700 nm": 10, "700 to 1350 nm": 3.6}, "mean_interband_ε2_from_800_to_2500_nm": 45}, "ground_state": {"method": "r²SCAN", "program": "dft", "energy_above_hull_meV_per_atom": 56, "magnetic_order": "antiferromagnetic"}, "notes_on_the_results": {"notes": ["The free electrons' plasma energy is 4.43 eV (4.9 across c and 3.3 along c). The plasmon is given for light polarised across c, where the crystal conducts best. That polarisation's ε₁ first rises through zero at 1.21 eV, but with an ε₂ of 38 that is too damped to count as a plasmon. That polarisation has no plasmon up to 24 eV.", "For light polarised across c, the ε₂ of the transitions between bands is already over 1 at 0.3 eV, the lowest energy that is looked at, so no onset is given.", "At 633 nm, by axis, ε is −2.4 + 28i across c and 8.2 + 31i along c. Depending on the polarisation, it reflects 60% across c and 57% along c, a contrast of 3 points.", "The absorption of a small sphere of it in water has no strong, clear peak between 0.5 and 5 eV, but rises to 55 μm² per μm³ by 5 eV. The sphere's plasmon needs ε₁ near −3.5 and a small ε₂.", "From 0.43 eV to 1.20 eV, ε₁ is negative for one polarisation and positive for another, and that is the widest of several such stretches. But to count as hyperbolic it has to be larger in size than ε₂ in both, and no such range is 0.05 eV wide. Within that stretch it comes nearest at 0.54 eV, where ε is −32 + 81i across c and 17 + 43i along c."]}, "run_times": {"this_property": ["r²SCAN single point with independent-particle optics (8 atoms, 800 k-points, 400-point k-mesh for the optics, 143 bands, k·p interpolation between the k-points, spin-polarised): 5.6 min on 4 vCPUs (Intel Xeon)."]}}